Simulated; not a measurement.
{"material": "Fm-3m SrF₂(110) on P4/mmm TiAl(110)", "what": "A dielectric film's permittivity, and the inverse capacitance of its ideal interface, calculated in r²SCAN+rVV10", "check_against_measurements": "The interface capacitance from this method failed its check against measurements, so it is only an ideal, abrupt interface's and shouldn't be taken for a real device's. On six measured capacitors it did worse than guessing, being about 60 m²/F too low for two of amorphous Al₂O₃, for which sapphire stood in, and from 7 too low to 9 too high for the others. The permittivities were far better than guessing, but also missed the bars that were set beforehand: the static one through a few crystals with soft modes, and the electronic one narrowly.", "cell": {"method": "Both lattices are from r²SCAN+rVV10 in VASP, and the electrode is strained to fit the film. This is the pair's smallest fit, whose faces needn't be those that would grow. The learned potential PET-MAD, with D3's dispersion, relaxed 32 placings and chose the endings and how the two lie. r²SCAN+rVV10 in our DFT code then relaxed the stack to 0.01 eV/Å, within any symmetry that it nearly had, and with the electrode's last 3 Å held where that potential left it. The DFT runs have no spin. It wasn't searched for unstable modes, and nothing tests whether the two would react.", "film": {"bulk_lattice_lengths_A": [5.774, 5.774, 5.774], "atoms": 66, "thickness_between_outer_atoms_A": 20.7, "plane_at_the_interface_before_relaxing": "2 Sr and 4 F"}, "electrode": {"bulk_lattice_lengths_A": [2.806, 2.806, 4.061], "atoms": 30, "thickness_between_outer_atoms_A": 8.3, "plane_at_the_interface_before_relaxing": "3 Ti and 3 Al", "strain_in_the_plane": "+0.5% and −3.0%"}, "shortest_distance_across": "2.18 Å, from the electrode's Ti to the film's F"}, "definitions": "The permittivity is along the film's normal. For a film of thickness t, 1/C per area is t/(ε ε₀) plus this one interface's inverse capacitance, and a capacitor's other interface adds its own. t counts from where the film would begin if all its atoms had the density of its middle, and each Å by which that plane is moved into the film adds 11.29/ε m²/F. A negative value only means that the film acts thinner than t. The added oxide thickness is the same quantity in Å of SiO₂. The electrode's imperfect screening is included. A small part of that, the Fermi level's rise within its bands, was worked out from its levels outside the program. Here t counts from 1.35 Å above the electrode's highest atom. Our DFT code's own output counts t from the input's dielectric_boundary, midway between the two sides, and lacks that small part, so it prints another value.", "with_relaxed_ions": {"method": "r²SCAN+rVV10, on 7×3 k-points with 0.15 eV of Gaussian smearing. A charged sheet over the film draws in 3×10¹² holes per cm², and the values come from a straight line through the potential's change in the film. The ions relax in its field, at 0 K, with the film free along its normal and in shear but clamped in its plane. Constant forces cancel those that the first relaxation left. Electrons were tried first, with frozen ions, and gave no value.", "program": "Our DFT code (PAW, 500 eV)", "known_error": "The permittivity was a median of 4% from measurements at room temperature, on 39 crystals, but four of the five measured above 30 came out 18 to 110% too high. The inverse capacitance failed its check, and in trials on about 40 stacks a thicker film, a tighter relaxation or an electrode's finer k-mesh moved it by up to 0.8 m²/F, but for one that then fell into another structure.", "warnings": ["Some of these results are doubtful; see the notes after them."], "errors_from_the_lines_bend_and_any_leak_alone": {"permittivity": 0.1, "inverse_capacitance_m2_per_F": 0.3}, "static_permittivity": 6.44, "inverse_interface_capacitance_m2_per_F": -2.9, "added_oxide_thickness_A": -1.0, "notes_on_the_results": {"warnings": ["The gate stack's results may be inaccurate because the permittivity varies by 1.6% near the middle of the film. Use a thicker film of one material."]}}, "with_frozen_ions": {"method": "r²SCAN+rVV10, on 7×3 k-points with 0.15 eV of Gaussian smearing. A charged sheet over the film draws in 3×10¹² holes per cm², and the values come from a straight line through the potential's change in the film. The ions are frozen. Electrons were tried first, with frozen ions, and gave no value.", "program": "Our DFT code (PAW, 500 eV)", "known_error": "The permittivity was 5% too high on average, against 36 measured crystals. This inverse capacitance wasn't compared with measurements. A k-mesh twice as fine moved it by up to 0.3 m²/F on ten electrodes. VASP repeated it within 0.5 on five of the six stacks that had a value in both codes.", "errors_from_the_lines_bend_and_any_leak_alone": {"permittivity": 0.002, "inverse_capacitance_m2_per_F": 0.06}, "electronic_permittivity": 2.18, "inverse_interface_capacitance_m2_per_F": 0.2, "added_oxide_thickness_A": 0.1}, "bulk_crystal": {"method": "The dielectric response of the film's bulk crystal in r²SCAN+rVV10, along the film's normal, at 0 K and in a fixed cell", "program": "our DFT code", "known_error": "Against measurements, the electronic value was 5% too high on average (41 crystals). The static one was a median of 5% off (43), but up to 60% too high where a mode is soft, and over three times too high in rutile.", "pressure_at_this_lattice_GPa": -0.4, "static_permittivity": 6.49, "electronic_permittivity": 2.18}, "structure": {"about": "As relaxed above. The first 66 atoms are the film's.", "cell_in_the_plane_A": [[4.083, 0.0], [0.0, 11.548]], "symbols": "Sr F F Sr F F Sr F F Sr F F Sr F F Sr F F Sr F F Sr F F Sr F F Sr F F Sr F F Sr F F Sr F F Sr F F Sr F F Sr F F Sr F F Sr F F Sr F F Sr F F Sr F F Sr F F Ti Al Ti Al Ti Al Ti Al Ti Al Ti Al Ti Al Ti Al Ti Al Ti Al Ti Al Ti Al Ti Al Ti Al Ti Al", "positions_A": "4.09 11.64 36.88; 2.04 1.46 37.00; 2.04 4.51 37.00; 2.04 2.98 35.05; 0.00 4.42 34.96; 0.00 1.54 34.96; 4.09 0.09 32.92; 2.04 1.54 32.96; 2.04 4.43 32.96; 2.04 2.98 30.93; 0.00 4.42 30.91; 0.00 1.54 30.91; 0.00 0.09 28.88; 2.04 1.54 28.89; 2.04 4.43 28.89; 2.04 2.98 26.86; 0.00 4.43 26.85; 0.00 1.54 26.86; 0.00 0.09 24.82; 2.04 1.53 24.84; 2.04 4.44 24.83; 2.04 2.99 22.81; 0.00 4.44 22.78; 0.00 1.54 22.82; 0.00 11.60 20.78; 2.04 1.50 20.86; 2.04 4.49 20.81; 2.04 2.97 18.84; 0.00 4.41 18.79; 0.00 1.62 18.96; 0.00 0.25 16.90; 2.04 1.39 17.17; 2.04 4.11 16.46; 4.09 5.87 36.88; 2.04 7.23 37.00; 2.04 10.28 37.00; 2.04 8.75 35.05; 0.00 10.20 34.96; 0.00 7.31 34.96; 4.09 5.87 32.92; 2.04 7.31 32.96; 2.04 10.20 32.96; 2.04 8.76 30.92; 0.00 10.20 30.91; 0.00 7.32 30.91; 0.00 5.87 28.87; 2.04 7.31 28.87; 2.04 10.20 28.87; 2.04 8.76 26.83; 0.00 10.19 26.84; 0.00 7.32 26.83; 0.00 5.88 24.81; 2.04 7.32 24.77; 2.04 10.19 24.78; 2.04 8.76 22.72; 0.00 10.18 22.78; 0.00 7.33 22.74; 0.00 5.92 20.74; 2.04 7.36 20.60; 2.04 10.16 20.63; 2.04 8.74 18.43; 0.00 10.13 18.65; 0.00 7.29 18.56; 0.00 5.64 16.75; 2.04 7.02 16.35; 2.04 10.46 16.29; 2.04 7.14 6.00; 0.00 9.07 6.01; 2.04 9.07 8.00; 0.00 7.15 7.97; 2.04 7.16 9.99; 0.00 9.09 10.02; 2.04 9.07 12.04; 0.00 7.16 12.02; 2.04 7.13 14.15; 0.00 9.01 13.96; 2.04 10.99 6.00; 0.00 1.37 6.01; 2.04 1.37 8.00; 0.00 11.00 7.97; 2.04 11.00 10.02; 0.00 1.36 10.03; 2.04 1.39 12.06; 0.00 11.00 12.10; 2.04 10.90 14.16; 0.00 1.42 13.95; 2.04 3.29 6.00; 0.00 5.22 6.01; 2.04 5.22 8.00; 0.00 3.30 7.97; 2.04 3.28 9.99; 0.00 5.22 10.01; 2.04 5.21 11.99; 0.00 3.28 12.05; 2.04 3.41 14.31; 0.00 5.23 13.78"}, "run_times": ["structure search with the learned potential PET-MAD and D3 (96 atoms): 111 s on 16 vCPUs (AMD EPYC).", "r²SCAN+rVV10 relaxation of the stack in our DFT code (96 atoms): 335 s on 16 vCPUs (AMD EPYC).", "r²SCAN+rVV10 gating of the stack with frozen ions in our DFT code, 2 runs (96 atoms): 416 to 502 s each on 16 vCPUs (AMD EPYC).", "r²SCAN+rVV10 gating of the stack with relaxed ions in our DFT code (96 atoms): 710 s on 32 vCPUs (AMD EPYC).", "r²SCAN+rVV10 dielectric response of the bulk crystal in our DFT code (3 atoms): 11 s on 16 vCPUs (AMD EPYC)."]}